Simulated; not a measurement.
{"formula": "Zr", "space_group": "P6/mmm", "property": "dilute substitutional solute", "of": {"solute": "Mg"}, "method": {"name": "r²SCAN supercell, relaxed in a fixed cell and corrected for its strain", "program": "dft", "known_error": "In pure non-magnetic metals, plain r²SCAN missed 22 measured heats of solution by 0.13 eV on average and up to 0.5, 32 changes of volume by 0.6 Å³ and up to 3.8, with transition metals' the worst, and 18 bindings with a vacancy by 0.07 eV and up to 0.2, and all three heats at saturation were 0.3 to 0.7 eV too high."}, "notes": ["One atom of Mg took the place of one of Zr in a supercell of 48 atoms that repeats every 10.1 Å, and the atoms were relaxed in the fixed cell. Each of two unlike sites was calculated.", "An element's sites are numbered in the order in which the structure lists them."], "values": {"replaces": "Zr", "site": ["Zr", "1a", 0, 0, 0], "heat_of_solution_from_its_element_eV": 0.2, "heat_of_solution_at_saturation_eV": 0.25, "change_of_volume_Å3_per_solute_atom": -4.6, "strongest_binding_with_a_neighbouring_vacancy_that_is_not_rare_eV": 0.02}, "structure": {"cell": {"a": 5.039, "c": 3.157}, "sites": [["Zr", "1a", 0, 0, 0], ["Zr", "2d", "1/3", "2/3", 0.5]], "relaxed_in": "r²SCAN", "starting_structure": "a calculated one from the Materials Cloud three-dimensional crystals database, as copied in the data set Massive Atomic Diversity"}, "ground_state": {"method": "r²SCAN", "program": "dft", "energy_above_hull_meV_per_atom": 0, "magnetic_order": "none"}, "notes_on_the_results": {"notes": ["Its heat of solution on Zr1 is 0.20 eV, counted from hcp Mg (space group P6_3/mmc). The heat would be 0.47 eV on Zr2. At saturation the heat on Zr1 is 0.25 eV, with a chemical potential, counted from the element at 0 K, of −0.05 eV for Mg, in equilibrium with elemental Zr and solid MgZr from OQMD. That heat depends on how stable solid MgZr really is, for which only a predicted structure was used. The higher the heat at saturation, the less dissolves.", "With the Mg on Zr1, relaxing moves the nearest atoms: 14 Zr by under 0.01 Å. The Mg stays on the site, and as nearest neighbours has 14 Zr at 3.15 to 3.31 Å. By the cell's stress and the host's bulk modulus, each atom of Mg would shrink the crystal by 4.6 Å³, or 20% of a mean atom's volume. This state has no moments, and no run started with one on the solute.", "On Zr2 the Mg would change the volume by −0.8 Å³, and has 11 Zr at 2.93 to 3.30 Å.", "Its binding energy with a vacancy of Zr2 at 3.31 Å is 0.02 eV, which is too little to tell from none. There the Mg, which is on Zr1, moves 0.11 Å away from the empty site. With other neighbours it is −0.16 eV for Zr1 at 3.16 Å. Each is counted from the solute and the vacancy in cells of their own, with every cell corrected for its strain. A lone vacancy takes 1.83 eV on Zr2 and 3.28 eV on Zr1. A kind that takes over 0.3 eV more than the cheapest is rare, and its binding doesn't count.", "No site between the atoms was calculated. Each cell was relaxed again after the Mg, or a lone vacancy's neighbour, had been pushed 0.3 Å off its place, so that no symmetry could hold it. That gained no more than 0.02 eV. A lower form may still have been missed. Zero-point motion and the entropy of vibrations are left out."]}, "run_times": {"this_property": ["Choice of a supercell: 3 s on 16 vCPUs (AMD EPYC).", "r²SCAN single point (3 atoms, 2,880 k-points): 9 s on 4 vCPUs (AMD EPYC).", "r²SCAN single point (47 atoms, 3×3×3 k-mesh, spin-polarised): 95 s on 16 vCPUs (AMD EPYC).", "r²SCAN single point, 2 runs (3 atoms, 2,880 k-points): 8 to 9 s each on 4 vCPUs (AMD EPYC).", "r²SCAN single point, 11 runs: from 35 s (48 atoms, 3×3×3 k-mesh, spin-polarised) to 3.0 min (47 atoms, 180 k-points) on 16 vCPUs (AMD EPYC), summing to 14 min.", "r²SCAN relaxation in a fixed cell, 17 runs (3×3×3 k-mesh): from 19 s (48 atoms, 3 steps) to 2.1 min (47 atoms, 7 steps) on 16 vCPUs (AMD EPYC), summing to 18 min.", "r²SCAN relaxation in a fixed cell (47 atoms, 3×3×3 k-mesh, 10 steps): 79 s on 16 vCPUs (AMD EPYC).", "Together these used 9.3 vCPU-hours.", "Its runs, timed or not, include those on the perfect crystal, but not any shared ones behind its elements' energies and its competing phases."]}}